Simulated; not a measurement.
{"formula": "Ni2RuInB", "space_group": "P4/mmm", "property": "optical response and colour of a metal", "method": {"name": "r²SCAN", "program": "dft", "known_error": "In our tests on 21 metals, its reflectance near 633 nm missed the measured one by 4 percentage points in the median, but by 19 to 28 in copper, TiN and AuAl₂, and in an earlier test by 38 in VN."}, "notes": ["The spectrum is that of independent particles, without local fields or spin–orbit coupling. The free electrons' damping isn't calculated, but taken as 0.1 eV. The transitions between bands are smeared by 0.1 eV, and their lifetimes, which would smooth peaks and dips, are left out.", "A reflectance is a flat surface's at normal incidence, and the colour is that of its mirror reflection in daylight. They and ε are means over polarisations. The film is free-standing and has that mean ε, and the sunlight is AM1.5G. The sphere is far smaller than the wavelength, and a value for a range is a mean over photon energy.", "The lowest plasmon is taken as the first energy at which ε₁ rises through zero with an ε₂ under 2, or under 5 if that zero is sharp. The strongest peak of energy loss can lie far higher. Over 8 eV ε₁ often grazes zero, so the plasmon can be many eV wide, and another zero could have counted. Its energy hasn't been tested against measurement."], "values": {"unscreened_plasma_energy_of_free_electrons_eV": 2.41, "least_unscreened_plasma_energy_over_polarisations_eV": 2.27, "polarisation_of_plasmon_and_onset": "none, as they are those of the mean ε", "lowest_plasmon_eV": 15.31, "interband_onset_eV": null, "reflectance_percent": {"450 nm": 44, "550 nm": 53, "633 nm": 57, "650 nm": 59}, "permittivity_at_633_nm": {"ε1": -3.2, "ε2": 20}, "interband_ε2": {"0.5 eV": 44, "0.75 eV": 32, "1 eV": 27, "1.25 eV": 32, "1.5 eV": 30, "2 eV": 19, "3 eV": 9.0, "5 eV": 7.8}, "plasmonic_quality_−ε1/ε2_at_633_nm": 0.16, "colour_CIELAB": {"L*": 78, "a*": 0, "b*": 9, "C*": 9}, "sunlight_absorbed_by_an_opaque_piece_percent": 46, "daylight_through_a_10_nm_film_percent": 27, "width_of_hyperbolic_range_eV": 0.0, "absorption_of_a_small_sphere_in_water_um2_per_um3": {"400 to 700 nm": 20, "700 to 1350 nm": 4.0}, "mean_interband_ε2_from_800_to_2500_nm": 32}, "structure": {"cell": {"a": 3.913, "c": 4.043}, "sites": [["Ni", "2e", 0, 0.5, 0.5], ["Ru", "1a", 0, 0, 0], ["In", "1c", 0.5, 0.5, 0], ["B", "1b", 0, 0, 0.5]], "relaxed_in": "r²SCAN", "starting_structure": "a calculated one from the Alexandria database"}, "ground_state": {"method": "r²SCAN", "program": "dft", "energy_above_hull_meV_per_atom": 52, "magnetic_order": "none"}, "notes_on_the_results": {"notes": ["The free electrons' plasma energy is 2.41 eV (2.5 across c and 2.3 along c). The mean ε₁ first rises through zero at 0.37 eV, but with an ε₂ of 61 that is too damped to count as a plasmon. The lowest zero that is sharp, or has little loss, is the plasmon at 15.31 eV.", "Up to 8 eV, the mean ε₂ of the transitions between bands has a local peak of 14 at 5.8 eV. It is already over 1 at 0.3 eV, the lowest energy that is looked at, so no onset is given. A clear window, in which it stays under 1 just above the plasmon, is looked for only where the plasmon lies under 5 eV.", "At 633 nm, by axis, ε is −5.2 + 19i across c and 0.83 + 23i along c. Depending on the polarisation, it reflects 59% across c and 55% along c, a contrast of 3 points by the unrounded values.", "Between 0.5 and 5 eV, a small sphere of it in water absorbs with its most prominent peak at 4.80 eV, where its cross-section for each volume is 39 μm² per μm³ and ε is 1.9 + 8.9i for the polarisation that absorbs most. The sphere's plasmon needs ε₁ near −3.5 and a small ε₂.", "From 1.65 eV to 2.08 eV, ε₁ is negative for one polarisation and positive for another, and that is the widest of several such stretches. But to count as hyperbolic it has to be larger in size than ε₂ in both, and no such range is 0.05 eV wide. Within that stretch it comes nearest at 1.72 eV, where ε is −3.1 + 29i across c and 2.8 + 30i along c."]}, "run_times": {"this_property": ["r²SCAN single point with independent-particle optics (5 atoms, 896 k-points, 448-point k-mesh for the optics, 71 bands, k·p interpolation between the k-points): 38 s on 4 vCPUs (AMD EPYC)."]}}